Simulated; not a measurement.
{"formula": "LiNbCl6", "space_group": "R-3", "property": "point defect", "of": {"defect": "Nb on Li's site"}, "method": {"name": "HSE06 supercell at one k-point, with the atoms held where r²SCAN+rVV10 left them after a search in PBEsol, and corrected for its size", "program": "VASP 6.6.1, with our DFT code for the band gap and the permittivities, and pydefect 0.10.1 for the correction"}, "notes": ["Charges from +4 to +2 were calculated, in a supercell of 48 atoms whose images lie 10.9 Å apart. There, at one mean-value k-point, away from Γ, VASP relaxed eleven defect structures with PBEsol, and then, with r²SCAN+rVV10, the best at each charge that the defect held. A relaxation stops, often at its first step in the second functional, once it is predicted to gain under 4 meV more in the first or 8 meV in the second, and that gain is counted. One that runs out of steps may have up to 50 meV left. The size correction (after Kumagai and Oba) uses a static permittivity of 13.7 to 18.7 by axis.", "Where Nb has a partly filled d or f shell, its levels are less sure, since its structures and spins come from semilocal functionals, and a hybrid too can misplace such a shell.", "Each charge's spin was chosen at a k-point that splits degenerate levels, and in PBEsol unless another came close there, so a higher one may be the true one. Only the nearest neighbours are listed, so longer bonds may be left out.", "The remaining notes are on the crystal's structure and ground state.", "The gap of a halide in r²SCAN+rVV10 is typically 25 to 35% too narrow, by our tests."], "caution": "Some of these results are doubtful; see the notes after them.", "values": {"host_band_gap_eV": 3.13, "stable_charges": null, "transition_levels": [{"charges": "+4/+3", "above_valence_band_eV": 2.08, "below_conduction_band_eV": 1.05}, {"charges": "+3/+2", "above_valence_band_eV": 2.51, "below_conduction_band_eV": 0.62}, {"charges": "+2/+1", "above_valence_band_eV": null, "below_conduction_band_eV": null}, {"charges": "+1/0", "above_valence_band_eV": null, "below_conduction_band_eV": null}]}, "structure": {"cell": {"a": 6.137, "c": 16.871}, "sites": [["Li", "3a", 0, 0, 0], ["Nb", "3b", 0, 0, 0.5], ["Cl", "18f", 0, 0.3153, 0.5805]], "relaxed_in": "r²SCAN+rVV10", "starting_structure": "a calculated one from the Alexandria database"}, "ground_state": {"method": "r²SCAN+rVV10", "program": "our DFT code", "energy_above_hull_meV_per_atom": 21, "magnetic_order": "none"}, "notes_on_the_results": {"notes": ["The perfect crystal gains by a distortion that a defect or a carrier set off in another calculation, so it is probably unstable at 0 K, and these numbers are for the undistorted form.", "VASP then ran HSE06 on three of the defect's structures and on the perfect cell, with the atoms held. Those are the states that were stable in r²SCAN or might become so, with any other spin that lay lowest in PBEsol but that neither of the two could hold, and the hybrid hasn't tested any other charge. The valence-band top is the perfect cell's highest level, moved by r²SCAN's step from its k-point to the true top, and the gap of 3.1 eV is HSE06's by our DFT code.", "As the Fermi level rises through the gap, the defect's charge seems to go from +4 to +3, then +2, then +1, then 0. (+4/+3) lies 2.08 eV above the valence-band top and 1.05 eV below the conduction-band bottom. (+3/+2) lies 2.51 eV above the valence-band top and 0.62 eV below the conduction-band bottom. (+2/+1) isn't settled: at a charge of +1, a further electron may well be held like the one before it, but this method can't show by how much. (+1/0) isn't settled: at a charge of +1, a further electron may well be held like the one before it, but this method can't show by how much. It isn't known whether the defect can turn negative.", "Counting from the valence-band top, the study from r²SCAN+rVV10's energies, in the same gap, has (+4/+3) at 2.28 eV; (+3/+2) at 2.53 eV; (+2/+1) not settled; (+1/0) not settled. Not all of that study's levels are settled.", "At a charge of +4, it has 6 Cl at 2.39 Å, where Li had 6 Cl at 2.56 Å. At a charge of +3, with one unpaired electron and 91% of the atoms' spin on one Nb, it has 6 Cl at 2.43 to 2.47 Å, where Li had 6 Cl at 2.56 Å. At a charge of +2, with two unpaired electrons and 86% of the atoms' spin on one Nb, it has 6 Cl at 2.49 Å, where Li had 6 Cl at 2.56 Å.", "HSE06 often makes so wide a gap too narrow, by a few tenths of an eV or, in the widest, by over 2 eV, so levels may lie further from one edge or both than is given, and one just inside the true gap may be missed."], "on_the_method": {"known_error": "This sort of defect wasn't checked systematically, but donors' levels deeper than 0.1 eV were 0.3 eV from measured ones on average, and anion vacancies' 0.5 eV."}}, "run_times": {"this_property": ["Our DFT code, r²SCAN single point, 2 runs (8 atoms): 3 s (4×4×4 k-mesh) and 5 s (6×6×6 k-mesh) on 4 vCPUs (Intel Xeon).", "Our DFT code, r²SCAN single point with band energies, 4 runs (8 atoms): from 4 s (4×4×4 k-mesh, bands at 26 k-points) to 5 s (4×4×4 k-mesh, bands at 30 k-points) on 4 vCPUs (Intel Xeon), summing to 18 s.", "Our DFT code, HSE06 single point with band energies (8 atoms, 4×4×4 k-mesh, bands at 3 k-points): 22 s on 16 vCPUs (AMD EPYC).", "Our DFT code, r²SCAN DFPT Γ-point phonons, permittivity and Born charges with their ground state (8 atoms, 98 k-points, further k-points of its own for the field's response): 18 s on 16 vCPUs (AMD EPYC).", "pydefect, finite-size charge corrections, 17 runs: 2 to 3 s each on 4 vCPUs (AMD EPYC), summing to 40 s.", "Its runs, timed or not, include those on the perfect crystal, and the semilocal search for the defect's structures."]}}